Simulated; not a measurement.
{"formula": "MgRhPdAl", "space_group": "F-43m", "property": "relaxed structure and formation energy", "method": {"name": "r²SCAN", "program": "dft", "known_error": "On alloys and other crystals with few anions or none in our tests, it missed measured formation enthalpies by 0.05 eV per atom and volumes by 1.5% on average. Its competing phases and elements may have used any of our builds. Put on one zero, their energies agreed within 0.13 meV per atom in nine of ten, but about one magnetic run in fifty ended in another state."}, "notes": ["A learned potential took the relaxation's first steps, and DFT finished it. No distortion of lower symmetry was looked for, except any that an order of spins or orbitals brings, so the crystal may be unstable against one.", "The hull is built from a list of measured and predicted phases of these elements, in the same method. Most of those were relaxed by a learned potential and then loosely by DFT, which in a few left the potential's cell as it was.", "In our tests the cohesive energies of 22 transition metals missed by 0.4 eV per atom on average, and a compound carries its elements' errors in proportion.", "The states at the Fermi level are averaged over about 0.1 eV.", "The formation energy is relative to hcp Mg, fcc Rh, fcc Pd (ferromagnetic in r²SCAN, unlike the real metal; the moments lower that metal by about 10 meV per Pd atom) and fcc Al.", "Our list of phases has no other structure of this formula, so none was compared."], "values": {"formation_energy_eV_per_atom": -0.863, "energy_above_hull_meV_per_atom": 78, "cohesive_energy_eV_per_atom": 4.57, "band_gap_eV": 0.0, "states_at_fermi_level_per_eV_per_atom": 0.39, "unenhanced_sommerfeld_coefficient_mJ_per_K2_per_mol_of_atoms": 0.91, "density_g_per_cm3": 7.61, "volume_Å3_per_atom": 14.21, "magnetic_order": "none", "dimensions_of_bonding": 3, "is_polar": false, "nearest_neighbours_Å": {"Mg–Pd": 2.64, "Mg–Rh": 2.64, "Rh–Al": 2.64}, "neighbours": {"Mg": "4 Rh at 2.64 Å, 4 Pd at 2.64 Å and 6 Al at 3.05 Å", "Rh": "4 Mg at 2.64 Å, 4 Al at 2.64 Å and 6 Pd at 3.05 Å", "Pd": "4 Mg at 2.64 Å, 4 Al at 2.64 Å and 6 Rh at 3.05 Å", "Al": "4 Rh at 2.64 Å, 4 Pd at 2.64 Å and 6 Mg at 3.05 Å"}, "lowest_mixture_of_other_formulas": [{"formula": "RhAl", "space_group": "Pm-3m", "share_of_atoms": 0.5, "formation_energy_eV_per_atom": -1.167, "structure_is_from": "the Materials Project"}, {"formula": "MgPd", "space_group": "Pm-3m", "share_of_atoms": 0.5, "formation_energy_eV_per_atom": -0.717, "structure_is_from": "the Materials Project"}], "energy_above_that_mixture_meV_per_atom": 78}, "structure": {"cell": {"a": 6.103}, "sites": [["Mg", "4a", 0, 0, 0], ["Rh", "4c", 0.25, 0.25, 0.25], ["Pd", "4d", 0.75, 0.75, 0.75], ["Al", "4b", 0.5, 0.5, 0.5]], "relaxed_in": "r²SCAN", "before_relaxation": {"source": "a calculated one from the Alexandria database", "space_group": "F-43m", "cell": {"a": 6.155}, "sites": [["Mg", "4a", 0, 0, 0], ["Rh", "4c", 0.25, 0.25, 0.25], ["Pd", "4d", 0.75, 0.75, 0.75], ["Al", "4b", 0.5, 0.5, 0.5]]}}, "notes_on_the_results": {"notes": ["No lower state came from starting with parallel spins."]}, "run_times": {"relaxation_and_ground_state": ["The learned potential PET-MAD, first guess at the structure, which DFT may not use (4 atoms): 14 s on 4 vCPUs (Intel Xeon).", "r²SCAN single point, 4 runs (4 atoms): from 5 s (6×6×6 k-mesh, spin-polarised) to 9 s (8×8×8 k-mesh, spin-polarised, light settings) on 4 vCPUs, summing to 25 s.", "r²SCAN relaxation, 2 runs (4 atoms, 4 steps): 7 s (9×9×9 k-mesh) and 12 s (16×16×16 k-mesh) on 4 vCPUs (AMD EPYC).", "r²SCAN single point with band energies (4 atoms, 9×9×9 k-mesh, bands at 132 k-points): 10 s on 4 vCPUs (AMD EPYC).", "Together these used 4.5 vCPU-minutes."]}}